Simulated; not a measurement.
{"material": "amorphous AlTaO₄ on Ge", "family": "amorphous insulators on silicon, germanium and other cubic channels", "design": {"channel": "Ge", "host": "Ta", "guest": "Al", "share": 0.5, "nitrogen": 0}, "what": "one periodic stack of amorphous AlTaO₄ and Ge(001), with two interfaces", "formula": "Al22Ta22Ge88O104", "method": "A stack is periodic, with two abrupt interfaces on Ge(001), and has no native oxide, interlayer, hydrogen or fixed charge. The insulator has just enough extra anions to take the electrons of the faces' cut bonds. The insulator was melted and quenched between the faces by the learned potential PET-MAD, with every mass set to 25 u, under restraints that keep the channel whole, its back bonds free of anions, the anions apart and the film unpolarised. Then r²SCAN relaxed it for up to about eight steps at one k-point, with the channel's inner planes held, and lined up the two sides by the potentials at their atoms. The insulator's edges are medians over 6 cells of the glass alone, which PET-MAD quenched and r²SCAN relaxed. They are from PBE0 with 1/ε∞ of exact exchange, in one snapshot of PET-MAD's zero-point and 300 K vibrations. The channel's edges are HSE06's at r²SCAN's lattice, with the valence edge raised as spin–orbit coupling raises r²SCAN's. The code is our DFT code, but for the channel's lattice and spin–orbit shift and the glass's ε∞, which are VASP's.", "check_against_measurements": {"summary": "This method failed its check, against internal photoemission from one group on 12 channels and photoemission from seven groups on silicon. Between channels, a change in the insulator's conduction edge over the channel's valence edge was 0.68 eV off (root mean square), where 0.5 was allowed and predicting no change gives 0.70. A change of insulator was 0.69 eV off for electrons, against 0.64, and 0.87 for holes, against 0.92. Without silica, both were about twice as far off as predicting no change. Against internal photoemission, the conduction edges of insulators other than silica lay 0.5 eV too low on silicon, on average, and 0.5 eV too high on germanium. Barriers for holes were 0.7 eV too high on average, and Al₂O₃'s and HfO₂'s on silicon 0.9 to 2.3 eV too high. Nine of the alloy channels weren't compared, SiGe among them. The channel's gap, which the barrier for electrons subtracts, is unchecked, as are the density, the permittivity and the bonds.", "properties": {}}, "caveats": ["The potential feels no long-range field, and it sets where the ions near the interface end up, and so the interface's dipole. Melting eight pairs again in r²SCAN moved their mean barriers by up to 0.7 eV, and the standard errors leave that out.", "A stack has a gap if r²SCAN gives it over 0.3 eV at its one k-point. The others are averaged in, and the mean is unsound if they are the majority.", "By our own rule, a cell is partly crystallised if its cations' strongest Bragg peak is over half a perfect crystal's. Glassy ones have 0.15 to 0.4 of it, and some lie between.", "The hybrid's gaps of these glasses can miss those of real films by about 2 eV either way. Silica's is 9.9 eV against a measured 8.9 (Afanas'ev and Stesmans, 2000)."], "against_photoemission": "This very pair wasn't compared. In the check's Al₂O₃ on Ge, the insulator's conduction edge over the channel's valence edge is 0.58 eV above one group's measured value, and the barrier for holes is 0.48 eV above what follows from that group's gap of the insulator. This design may miss by another amount.", "this_stack": {"electron_barrier_ev": 1.811, "hole_barrier_ev": 3.932, "r2scan_gap_at_one_k_point_ev": 0.83}, "mean_of_all_stacks": {"electron_barrier_ev": 2.208, "hole_barrier_ev": 3.535, "percent_with_a_gap": 80.0}, "partly_crystallised": false, "strongest_bragg_peak_of_the_cations": 0.173, "mean_atom_of_the_channel_faces": {"bonds_to_insulator_anions": 2.0, "bonds_to_insulator_cations": 0.125, "bonds_along_the_face": 0.0, "share_with_under_four_bonds": 0.0}, "largest_force_left_ev_angstrom": 0.074, "quench_ps": 14.4, "structure_from_learned_potential": {"lattice_angstrom": [[11.361, 0.0, 0.0], [0.0, 11.361, 0.0], [0.0, 0.0, 32.884]], "sites_fractional": [["Ge", 0.0338, 0.0226, 0.4441], ["Ge", 0.2262, 0.2403, 0.4276], ["Ge", 0.0003, 0.5007, 0.4193], ["Ge", 0.2109, 0.6903, 0.4373], ["Ge", 0.4573, 0.9857, 0.438], ["Ge", 0.8042, 0.2939, 0.4344], ["Ge", 0.5389, 0.5238, 0.4366], ["Ge", 0.7428, 0.733, 0.4295], ["Ge", 0.123, 0.3695, 0.3814], ["Ge", 0.3754, 0.1286, 0.3894], ["Ge", 0.1302, 0.8677, 0.3939], ["Ge", 0.3762, 0.6159, 0.3941], ["Ge", 0.6379, 0.3791, 0.3921], ["Ge", 0.8872, 0.123, 0.3936], ["Ge", 0.6139, 0.8781, 0.3951], ["Ge", 0.8723, 0.6305, 0.3822], ["Ge", 0.9945, 0.2434, 0.3438], ["Ge", 0.2503, 0.9971, 0.3474], ["Ge", 0.0039, 0.7582, 0.3452], ["Ge", 0.2557, 0.4995, 0.3456], ["Ge", 0.5052, 0.254, 0.3483], ["Ge", 0.747, 0.0021, 0.3504], ["Ge", 0.4958, 0.7497, 0.3489], ["Ge", 0.7493, 0.4991, 0.344], ["Ge", 0.125, 0.125, 0.3023], ["Ge", 0.375, 0.375, 0.3023], ["Ge", 0.125, 0.625, 0.3023], ["Ge", 0.375, 0.875, 0.3023], ["Ge", 0.625, 0.125, 0.3023], ["Ge", 0.875, 0.375, 0.3023], ["Ge", 0.625, 0.625, 0.3023], ["Ge", 0.875, 0.875, 0.3023], ["Ge", 0.0, 0.0, 0.2591], ["Ge", 0.25, 0.25, 0.2591], ["Ge", 0.0, 0.5, 0.2591], ["Ge", 0.25, 0.75, 0.2591], ["Ge", 0.5, 0.0, 0.2591], ["Ge", 0.75, 0.25, 0.2591], ["Ge", 0.5, 0.5, 0.2591], ["Ge", 0.75, 0.75, 0.2591], ["Ge", 0.125, 0.375, 0.2159], ["Ge", 0.375, 0.125, 0.2159], ["Ge", 0.125, 0.875, 0.2159], ["Ge", 0.375, 0.625, 0.2159], ["Ge", 0.625, 0.375, 0.2159], ["Ge", 0.875, 0.125, 0.2159], ["Ge", 0.625, 0.875, 0.2159], ["Ge", 0.875, 0.625, 0.2159], ["Ge", 0.0, 0.25, 0.1727], ["Ge", 0.25, 0.0, 0.1727], ["Ge", 0.0, 0.75, 0.1727], ["Ge", 0.25, 0.5, 0.1727], ["Ge", 0.5, 0.25, 0.1727], ["Ge", 0.75, 0.0, 0.1727], ["Ge", 0.5, 0.75, 0.1727], ["Ge", 0.75, 0.5, 0.1727], ["Ge", 0.125, 0.125, 0.1296], ["Ge", 0.375, 0.375, 0.1296], ["Ge", 0.125, 0.625, 0.1296], ["Ge", 0.375, 0.875, 0.1296], ["Ge", 0.625, 0.125, 0.1296], ["Ge", 0.875, 0.375, 0.1296], ["Ge", 0.625, 0.625, 0.1296], ["Ge", 0.875, 0.875, 0.1296], ["Ge", 0.0013, 0.005, 0.0837], ["Ge", 0.2453, 0.2535, 0.0856], ["Ge", 0.0005, 0.5039, 0.0856], ["Ge", 0.2451, 0.7548, 0.0846], ["Ge", 0.5032, 0.0011, 0.0893], ["Ge", 0.7488, 0.2497, 0.0852], ["Ge", 0.5016, 0.5018, 0.0844], ["Ge", 0.7535, 0.7457, 0.0876], ["Ge", 0.1229, 0.3838, 0.0413], ["Ge", 0.3801, 0.1249, 0.0481], ["Ge", 0.1283, 0.8841, 0.0382], ["Ge", 0.3762, 0.6349, 0.0431], ["Ge", 0.6304, 0.3763, 0.0407], ["Ge", 0.8754, 0.1327, 0.0403], ["Ge", 0.6329, 0.8794, 0.0497], ["Ge", 0.8877, 0.6393, 0.0421], ["Ge", 0.9847, 0.2761, 0.9977], ["Ge", 0.291, 0.9881, 0.0013], ["Ge", 0.9852, 0.7818, 0.9936], ["Ge", 0.2687, 0.496, 0.9998], ["Ge", 0.4742, 0.2669, 0.0029], ["Ge", 0.7638, 0.9818, 0.0037], ["Ge", 0.4952, 0.7789, 0.0062], ["Ge", 0.779, 0.4934, 0.0025], ["O", 0.2992, 0.9528, 0.5344], ["Ta", 0.8007, 0.0031, 0.5847], ["Al", 0.9447, 0.7034, 0.7976], ["O", 0.9394, 0.4917, 0.6004], ["Al", 0.6327, 0.3708, 0.6126], ["O", 0.6918, 0.3665, 0.5658], ["O", 0.2855, 0.0625, 0.7621], ["O", 0.9365, 0.4369, 0.7042], ["Ta", 0.6761, 0.6967, 0.9206], ["O", 0.3185, 0.9218, 0.4474], ["O", 0.8721, 0.6062, 0.7632], ["O", 0.9305, 0.4113, 0.7998], ["O", 0.0896, 0.7324, 0.782], ["O", 0.6244, 0.3733, 0.8982], ["Al", 0.8148, 0.7246, 0.7331], ["O", 0.8193, 0.623, 0.6555], ["O", 0.3605, 0.9632, 0.8985], ["O", 0.8461, 0.795, 0.4646], ["Ta", 0.2759, 0.2053, 0.643], ["O", 0.9974, 0.2312, 0.545], ["O", 0.3588, 0.338, 0.6591], ["O", 0.6346, 0.8432, 0.9015], ["Ta", 0.3964, 0.3375, 0.5071], ["O", 0.3963, 0.8824, 0.9833], ["O", 0.6777, 0.6356, 0.7214], ["O", 0.3832, 0.1596, 0.5955], ["O", 0.4713, 0.2272, 0.9499], ["O", 0.8209, 0.0039, 0.8986], ["Al", 0.3946, 0.1101, 0.9165], ["O", 0.3139, 0.1896, 0.5172], ["Al", 0.004, 0.6061, 0.5734], ["O", 0.5807, 0.2354, 0.6312], ["O", 0.8353, 0.7055, 0.9129], ["O", 0.6635, 0.0114, 0.9657], ["O", 0.784, 0.8339, 0.6945], ["O", 0.3734, 0.3828, 0.0035], ["O", 0.5442, 0.3136, 0.8292], ["Ta", 0.9404, 0.8376, 0.5101], ["Ta", 0.5754, 0.4889, 0.7508], ["Ta", 0.5166, 0.0882, 0.6295], ["O", 0.1012, 0.1822, 0.7852], ["O", 0.3041, 0.5458, 0.6266], ["Al", 0.8693, 0.9718, 0.7714], ["O", 0.2971, 0.3449, 0.4602], ["Ta", 0.1374, 0.0818, 0.737], ["Ta", 0.5376, 0.4644, 0.8585], ["O", 0.1593, 0.0977, 0.609], ["Ta", 0.4482, 0.2288, 0.7941], ["O", 0.811, 0.8956, 0.541], ["O", 0.1862, 0.6873, 0.6737], ["O", 0.6889, 0.0234, 0.6285], ["O", 0.6151, 0.6002, 0.8797], ["O", 0.4732, 0.9087, 0.7685], ["Al", 0.4161, 0.4804, 0.6549], ["O", 0.8539, 0.8165, 0.7766], ["Ta", 0.4142, 0.0697, 0.5367], ["Ta", 0.652, 0.5984, 0.6637], ["O", 0.5472, 0.4982, 0.6248], ["O", 0.0391, 0.1511, 0.8774], ["O", 0.9393, 0.6287, 0.8441], ["O", 0.2564, 0.7238, 0.4869], ["O", 0.0448, 0.8938, 0.5566], ["O", 0.8657, 0.8787, 0.9822], ["Ta", 0.168, 0.2043, 0.8372], ["Ta", 0.2426, 0.5773, 0.8918], ["O", 0.2579, 0.7374, 0.8994], ["O", 0.2588, 0.5277, 0.948], ["Ta", 0.9785, 0.4587, 0.8511], ["Al", 0.6831, 0.879, 0.6561], ["O", 0.5243, 0.0076, 0.5779], ["O", 0.5853, 0.7066, 0.9699], ["O", 0.9152, 0.01, 0.8207], ["O", 0.469, 0.3696, 0.7541], ["Ta", 0.1516, 0.7577, 0.7221], ["O", 0.0419, 0.732, 0.9484], ["O", 0.9285, 0.0372, 0.4869], ["O", 0.7273, 0.5223, 0.952], ["O", 0.1314, 0.1424, 0.4552], ["O", 0.2691, 0.188, 0.8923], ["O", 0.808, 0.8495, 0.6191], ["O", 0.5598, 0.098, 0.8989], ["O", 0.2852, 0.7017, 0.75], ["Ta", 0.1162, 0.935, 0.604], ["Ta", 0.964, 0.9974, 0.8731], ["O", 0.1119, 0.3595, 0.8536], ["O", 0.908, 0.4054, 0.4489], ["O", 0.0292, 0.8344, 0.869], ["O", 0.1545, 0.5755, 0.5756], ["Al", 0.9847, 0.7029, 0.8979], ["O", 0.9799, 0.0282, 0.74], ["O", 0.7808, 0.2523, 0.4878], ["O", 0.5212, 0.1544, 0.7454], ["Ta", 0.8964, 0.4184, 0.6489], ["O", 0.4984, 0.022, 0.4891], ["O", 0.3848, 0.0911, 0.6661], ["O", 0.2365, 0.5927, 0.8341], ["O", 0.9752, 0.7346, 0.7091], ["O", 0.7185, 0.4134, 0.75], ["Al", 0.0406, 0.2119, 0.5946], ["O", 0.0603, 0.2134, 0.9579], ["O", 0.1727, 0.3165, 0.6068], ["O", 0.7227, 0.0065, 0.7581], ["O", 0.6069, 0.7423, 0.6454], ["O", 0.0878, 0.8921, 0.4805], ["Ta", 0.2284, 0.8988, 0.8782], ["O", 0.9427, 0.0611, 0.5989], ["Al", 0.238, 0.7077, 0.8004], ["O", 0.1181, 0.9821, 0.9142], ["O", 0.171, 0.1732, 0.6899], ["O", 0.5531, 0.5416, 0.8047], ["Al", 0.6691, 0.9896, 0.9131], ["O", 0.2791, 0.0871, 0.9592], ["Ta", 0.5711, 0.0029, 0.7386], ["O", 0.0958, 0.5878, 0.4498], ["O", 0.5039, 0.4479, 0.4821], ["O", 0.3909, 0.4834, 0.88], ["Al", 0.8952, 0.166, 0.5149], ["O", 0.2321, 0.8211, 0.6083], ["O", 0.201, 0.0263, 0.8383], ["Al", 0.6793, 0.2589, 0.5305], ["O", 0.8691, 0.4052, 0.8868], ["O", 0.3404, 0.4184, 0.5509], ["Al", 0.1521, 0.1351, 0.9261], ["O", 0.7631, 0.1322, 0.549], ["O", 0.0746, 0.5623, 0.8945], ["Al", 0.8704, 0.4558, 0.7527], ["Al", 0.2441, 0.8755, 0.492], ["O", 0.7367, 0.2462, 0.9466], ["O", 0.0269, 0.906, 0.6513], ["O", 0.1726, 0.9172, 0.7184], ["Al", 0.2002, 0.67, 0.6204], ["O", 0.9505, 0.2728, 0.6349], ["O", 0.9549, 0.6869, 0.5316], ["O", 0.5032, 0.5335, 0.6966], ["O", 0.5285, 0.2329, 0.523], ["Al", 0.3533, 0.9706, 0.7989], ["O", 0.4426, 0.0844, 0.8209], ["O", 0.3016, 0.2794, 0.8119], ["Al", 0.7768, 0.3845, 0.9288], ["O", 0.6448, 0.6304, 0.4539], ["O", 0.8898, 0.3945, 0.9776], ["O", 0.7304, 0.416, 0.6525], ["O", 0.0232, 0.7021, 0.6162], ["Ta", 0.9208, 0.7744, 0.6547], ["Al", 0.6058, 0.231, 0.9218], ["O", 0.5663, 0.9625, 0.6819], ["O", 0.2954, 0.8372, 0.8233], ["Al", 0.2374, 0.4503, 0.5884]]}, "structure_after_r2scan": {"lattice_angstrom": [[11.361, 0.0, 0.0], [0.0, 11.361, 0.0], [0.0, 0.0, 32.884]], "sites_fractional": [["Ge", 0.0222, 0.0286, 0.436], ["Ge", 0.2229, 0.2392, 0.4257], ["Ge", 0.9965, 0.4997, 0.4188], ["Ge", 0.2116, 0.6843, 0.4351], ["Ge", 0.4503, 0.9795, 0.4358], ["Ge", 0.8011, 0.2929, 0.4329], ["Ge", 0.5334, 0.5187, 0.4347], ["Ge", 0.7353, 0.7271, 0.4277], ["Ge", 0.1212, 0.3712, 0.381], ["Ge", 0.3729, 0.1276, 0.389], ["Ge", 0.1284, 0.8648, 0.3963], ["Ge", 0.3739, 0.6117, 0.3924], ["Ge", 0.6354, 0.3772, 0.3917], ["Ge", 0.8804, 0.1282, 0.3906], ["Ge", 0.6098, 0.875, 0.3945], ["Ge", 0.8691, 0.6289, 0.3815], ["Ge", 0.9947, 0.2448, 0.3424], ["Ge", 0.2469, 0.9944, 0.3474], ["Ge", 0.0031, 0.7584, 0.3453], ["Ge", 0.2542, 0.498, 0.344], ["Ge", 0.5035, 0.252, 0.3473], ["Ge", 0.7439, 0.0, 0.3492], ["Ge", 0.4945, 0.7469, 0.3477], ["Ge", 0.7476, 0.4966, 0.3432], ["Ge", 0.125, 0.125, 0.3023], ["Ge", 0.375, 0.375, 0.3023], ["Ge", 0.125, 0.625, 0.3023], ["Ge", 0.375, 0.875, 0.3023], ["Ge", 0.625, 0.125, 0.3023], ["Ge", 0.875, 0.375, 0.3023], ["Ge", 0.625, 0.625, 0.3023], ["Ge", 0.875, 0.875, 0.3023], ["Ge", 0.0, 0.0, 0.2591], ["Ge", 0.25, 0.25, 0.2591], ["Ge", 0.0, 0.5, 0.2591], ["Ge", 0.25, 0.75, 0.2591], ["Ge", 0.5, 0.0, 0.2591], ["Ge", 0.75, 0.25, 0.2591], ["Ge", 0.5, 0.5, 0.2591], ["Ge", 0.75, 0.75, 0.2591], ["Ge", 0.125, 0.375, 0.2159], ["Ge", 0.375, 0.125, 0.2159], ["Ge", 0.125, 0.875, 0.2159], ["Ge", 0.375, 0.625, 0.2159], ["Ge", 0.625, 0.375, 0.2159], ["Ge", 0.875, 0.125, 0.2159], ["Ge", 0.625, 0.875, 0.2159], ["Ge", 0.875, 0.625, 0.2159], ["Ge", 0.0, 0.25, 0.1727], ["Ge", 0.25, 0.0, 0.1727], ["Ge", 0.0, 0.75, 0.1727], ["Ge", 0.25, 0.5, 0.1727], ["Ge", 0.5, 0.25, 0.1727], ["Ge", 0.75, 0.0, 0.1727], ["Ge", 0.5, 0.75, 0.1727], ["Ge", 0.75, 0.5, 0.1727], ["Ge", 0.125, 0.125, 0.1296], ["Ge", 0.375, 0.375, 0.1296], ["Ge", 0.125, 0.625, 0.1296], ["Ge", 0.375, 0.875, 0.1296], ["Ge", 0.625, 0.125, 0.1296], ["Ge", 0.875, 0.375, 0.1296], ["Ge", 0.625, 0.625, 0.1296], ["Ge", 0.875, 0.875, 0.1296], ["Ge", 0.0011, 0.0034, 0.0837], ["Ge", 0.2449, 0.253, 0.0862], ["Ge", 0.0004, 0.503, 0.0857], ["Ge", 0.2458, 0.7526, 0.0851], ["Ge", 0.5032, 0.001, 0.0893], ["Ge", 0.749, 0.2479, 0.0853], ["Ge", 0.5017, 0.4995, 0.0848], ["Ge", 0.7529, 0.745, 0.0877], ["Ge", 0.1217, 0.3801, 0.0412], ["Ge", 0.3763, 0.1226, 0.0479], ["Ge", 0.1258, 0.8783, 0.0381], ["Ge", 0.3747, 0.6299, 0.0431], ["Ge", 0.6265, 0.3702, 0.0401], ["Ge", 0.8723, 0.1278, 0.0397], ["Ge", 0.6304, 0.8768, 0.0493], ["Ge", 0.883, 0.6342, 0.0413], ["Ge", 0.9832, 0.2711, 0.9982], ["Ge", 0.2891, 0.9826, 0.0018], ["Ge", 0.9813, 0.7755, 0.9939], ["Ge", 0.2689, 0.4887, 0.0002], ["Ge", 0.4681, 0.2627, 0.0024], ["Ge", 0.7612, 0.976, 0.0027], ["Ge", 0.4928, 0.7745, 0.0065], ["Ge", 0.7747, 0.4865, 0.0024], ["O", 0.2955, 0.9392, 0.5333], ["Ta", 0.7936, 0.9859, 0.5815], ["Al", 0.9336, 0.6873, 0.7966], ["O", 0.9316, 0.4721, 0.5996], ["Al", 0.6267, 0.3516, 0.612], ["O", 0.6892, 0.3472, 0.5658], ["O", 0.274, 0.0247, 0.7631], ["O", 0.9305, 0.4195, 0.7037], ["Ta", 0.6685, 0.6836, 0.9203], ["O", 0.3098, 0.9213, 0.4465], ["O", 0.8638, 0.5901, 0.7619], ["O", 0.9259, 0.3976, 0.7992], ["O", 0.0782, 0.7192, 0.7809], ["O", 0.6169, 0.3593, 0.8991], ["Al", 0.8052, 0.7084, 0.7318], ["O", 0.8101, 0.6038, 0.6544], ["O", 0.3499, 0.9532, 0.8968], ["O", 0.8422, 0.7809, 0.463], ["Ta", 0.2678, 0.1853, 0.6421], ["O", 0.9919, 0.2136, 0.5435], ["O", 0.3508, 0.3183, 0.6583], ["O", 0.6285, 0.8295, 0.9001], ["Ta", 0.3937, 0.3288, 0.5059], ["O", 0.3947, 0.8784, 0.983], ["O", 0.6695, 0.6164, 0.7207], ["O", 0.3758, 0.1431, 0.5939], ["O", 0.4713, 0.207, 0.9507], ["O", 0.8166, 0.9895, 0.8974], ["Al", 0.3891, 0.0968, 0.9166], ["O", 0.3121, 0.1784, 0.5143], ["Al", 0.9968, 0.5861, 0.5725], ["O", 0.5734, 0.2173, 0.6308], ["O", 0.8274, 0.6919, 0.912], ["O", 0.6605, 0.0004, 0.964], ["O", 0.7717, 0.8157, 0.6929], ["O", 0.3762, 0.3809, 0.9914], ["O", 0.5317, 0.2937, 0.8316], ["Ta", 0.9434, 0.8144, 0.5074], ["Ta", 0.571, 0.468, 0.7509], ["Ta", 0.51, 0.0701, 0.6272], ["O", 0.0972, 0.1645, 0.7839], ["O", 0.2983, 0.5277, 0.6268], ["Al", 0.863, 0.955, 0.7714], ["O", 0.2902, 0.3396, 0.4605], ["Ta", 0.1317, 0.0599, 0.7369], ["Ta", 0.5291, 0.4482, 0.8599], ["O", 0.1501, 0.0809, 0.6087], ["Ta", 0.4423, 0.2083, 0.7949], ["O", 0.8131, 0.8815, 0.5386], ["O", 0.1709, 0.6593, 0.674], ["O", 0.6802, 0.0038, 0.6258], ["O", 0.6023, 0.5872, 0.8802], ["O", 0.4809, 0.8815, 0.7663], ["Al", 0.409, 0.4599, 0.655], ["O", 0.8424, 0.8002, 0.7758], ["Ta", 0.4094, 0.0573, 0.5341], ["Ta", 0.6434, 0.5793, 0.663], ["O", 0.5398, 0.4784, 0.6247], ["O", 0.0277, 0.1436, 0.879], ["O", 0.9322, 0.6148, 0.8432], ["O", 0.2772, 0.7103, 0.4826], ["O", 0.0379, 0.8753, 0.5569], ["O", 0.8648, 0.8747, 0.9814], ["Ta", 0.157, 0.1867, 0.8374], ["Ta", 0.2338, 0.5647, 0.8922], ["O", 0.2506, 0.7252, 0.8984], ["O", 0.2461, 0.528, 0.9489], ["Ta", 0.9722, 0.4456, 0.8508], ["Al", 0.674, 0.8606, 0.6534], ["O", 0.5207, 0.9948, 0.5748], ["O", 0.5811, 0.7001, 0.9698], ["O", 0.9076, 0.996, 0.8202], ["O", 0.4677, 0.3453, 0.7546], ["Ta", 0.141, 0.7395, 0.7211], ["O", 0.0345, 0.721, 0.9487], ["O", 0.9341, 0.0236, 0.4825], ["O", 0.7207, 0.5114, 0.9516], ["O", 0.1198, 0.1455, 0.4508], ["O", 0.2618, 0.1726, 0.8906], ["O", 0.798, 0.8303, 0.6172], ["O", 0.5556, 0.0842, 0.8976], ["O", 0.2754, 0.6904, 0.7504], ["Ta", 0.1097, 0.9164, 0.6035], ["Ta", 0.9608, 0.9858, 0.8726], ["O", 0.1063, 0.345, 0.8524], ["O", 0.9037, 0.4035, 0.4482], ["O", 0.0246, 0.8204, 0.8701], ["O", 0.1474, 0.5561, 0.5761], ["Al", 0.9773, 0.6901, 0.8987], ["O", 0.9757, 0.0051, 0.7399], ["O", 0.7798, 0.2403, 0.4855], ["O", 0.5083, 0.1287, 0.7448], ["Ta", 0.89, 0.4002, 0.6484], ["O", 0.495, 0.011, 0.487], ["O", 0.376, 0.0692, 0.6633], ["O", 0.2237, 0.5807, 0.834], ["O", 0.9627, 0.7204, 0.7079], ["O", 0.7144, 0.3934, 0.7499], ["Al", 0.0325, 0.1935, 0.5934], ["O", 0.0596, 0.2103, 0.958], ["O", 0.1659, 0.2986, 0.6058], ["O", 0.7211, 0.9972, 0.7556], ["O", 0.5975, 0.7224, 0.6442], ["O", 0.0899, 0.8516, 0.4828], ["Ta", 0.216, 0.8864, 0.8786], ["O", 0.9338, 0.0452, 0.5972], ["Al", 0.2256, 0.6959, 0.8005], ["O", 0.1092, 0.9713, 0.9162], ["O", 0.1675, 0.1529, 0.6903], ["O", 0.5497, 0.5191, 0.8049], ["Al", 0.6646, 0.9751, 0.9119], ["O", 0.2746, 0.0777, 0.9585], ["Ta", 0.5704, 0.9835, 0.7361], ["O", 0.094, 0.586, 0.449], ["O", 0.498, 0.4404, 0.48], ["O", 0.3804, 0.4688, 0.88], ["Al", 0.8934, 0.1489, 0.5117], ["O", 0.2235, 0.8008, 0.6095], ["O", 0.1646, 0.0084, 0.8404], ["Al", 0.6777, 0.2444, 0.5286], ["O", 0.8609, 0.3933, 0.886], ["O", 0.3385, 0.4038, 0.5513], ["Al", 0.1455, 0.1245, 0.9265], ["O", 0.7598, 0.1155, 0.5453], ["O", 0.0652, 0.5487, 0.8946], ["Al", 0.8649, 0.4392, 0.7521], ["Al", 0.2452, 0.8584, 0.4908], ["O", 0.7362, 0.2331, 0.9458], ["O", 0.0146, 0.889, 0.6496], ["O", 0.1642, 0.8965, 0.7132], ["Al", 0.1917, 0.6495, 0.6208], ["O", 0.9433, 0.2546, 0.6342], ["O", 0.9499, 0.6648, 0.5304], ["O", 0.4962, 0.5118, 0.6967], ["O", 0.5265, 0.2231, 0.5204], ["Al", 0.3623, 0.9399, 0.7956], ["O", 0.4361, 0.0595, 0.8194], ["O", 0.2941, 0.2552, 0.8105], ["Al", 0.7738, 0.3732, 0.9295], ["O", 0.6378, 0.6255, 0.4523], ["O", 0.8843, 0.3865, 0.9773], ["O", 0.7237, 0.3967, 0.652], ["O", 0.0132, 0.6833, 0.6152], ["Ta", 0.9106, 0.7569, 0.6529], ["Al", 0.604, 0.2147, 0.9222], ["O", 0.5585, 0.9452, 0.6794], ["O", 0.2864, 0.8258, 0.823], ["Al", 0.2327, 0.4319, 0.5882]]}, "definitions": "The barrier for holes is the channel's valence edge less the insulator's, and that for electrons is the insulator's conduction edge less the channel's. By our own rule, the glass's valence edge passes over one filled level for every 20 anions, which in oxides usually puts it 0.2 to 0.7 eV under the highest, and with nitrogen can put it further. Its conduction edge passes over up to as many empty levels that are spread over fewer than ten atoms.", "run_times": ["r²SCAN and HSE06 on the channel's crystal in our DFT code (8 atoms): 44 s on 16 vCPUs (Intel Xeon).", "melt, quench and vibrations of the glass with PET-MAD, 6 runs (108 atoms): 1,697 to 1,790 s each on 4 vCPUs (AMD EPYC).", "r²SCAN relaxation of the glass in our DFT code, 6 runs (108 atoms): 125 to 575 s each on 16 vCPUs (AMD EPYC).", "levels of the glass in our DFT code, once with HSE06 and twice with dielectric-dependent PBE0, 6 runs (108 atoms): 189 to 618 s each on 16 vCPUs (AMD EPYC, Intel Xeon).", "melt and quench of the insulator on the channel with PET-MAD, 10 runs (236 atoms): 1,163 to 2,434 s each on 16 vCPUs (AMD EPYC).", "r²SCAN relaxation of the stack in our DFT code, 10 runs (236 atoms): 237 to 800 s each on 16 vCPUs (AMD EPYC, Intel Xeon)."]}